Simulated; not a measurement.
{"formula": "BiGaSnO5", "space_group": "C2/c", "property": "elastic stiffness", "method": {"name": "r²SCAN, from the stresses under small strains with the atoms relaxed, at 0 K", "program": "dft", "known_error": "In our tests of r²SCAN on semiconductors and insulators without moments, the bulk modulus was typically 6% from the measured one (167 crystals), and the shear modulus 4%, mostly too high (57)."}, "notes": ["The values leave out spin–orbit coupling.", "The remaining notes are on the crystal's structure and ground state.", "With spin–orbit coupling a gap in r²SCAN is usually too narrow, so it needn't be nearer the real one than the gap without."], "caution": "Some of these results are doubtful; see the notes after them.", "structure": {"cell": {"a": 6.805, "b": 9.292, "c": 7.356, "beta": 113.64}, "sites": [["Bi", "4e", 0, 0.3271, 0.25], ["Ga", "4e", 0, 0.6787, 0.25], ["Sn", "4a", 0, 0, 0], ["O", "4e", 0, 0.086, 0.25], ["O", "8f", 0.111, 0.2085, 0.6067], ["O", "8f", 0.1865, 0.4462, 0.9302]], "relaxed_in": "r²SCAN", "starting_structure": "a calculated one from the Alexandria database"}, "values": {"bulk_modulus_GPa": null, "shear_modulus_GPa": null, "young_modulus_GPa": null, "poisson_ratio": null, "elastically_stable": null, "elastic_constants_GPa": null, "density_g_per_cm3": 7.44}, "ground_state": {"method": "r²SCAN", "program": "dft", "energy_above_hull_meV_per_atom": 61, "magnetic_order": "none"}, "notes_on_the_results": {"notes": ["A strain of about 1% moves atoms by up to 0.43 Å, and that cell ends about 7 meV per atom below the relaxed crystal. So the crystal is unstable, or only a small barrier keeps it from a lower structure, and there are no reliable elastic constants. Atoms of the site Bi move furthest, one of them roughly along [10−1], under the strain ε₅ = +1.5%, ε₆ = −1.5% (x along a and y in the plane of a and b).", "A linear fit to the stresses all the same gives, in GPa, C₁₁ = 177, C₁₂ = 75.1, C₁₃ = 65.5, C₂₂ = 248, C₂₃ = 84.6, C₃₃ = 196, C₄₄ = −240, C₅₅ = 18.2, C₆₆ = −99.4, C₁₅ = 65.4, C₂₅ = 11.9, C₃₅ = −21.5, C₄₆ = 151 (atoms relaxed under strains of about 1%, x along a and y in the plane of a and b). By those the crystal would be mechanically unstable, but such a fit can't show that it is. These numbers may be far off, and don't count as results.", "That fit includes the lower structure's stress, so its numbers aren't this crystal's.", "The remaining notes are on the crystal's structure and ground state.", "Without spin–orbit coupling, a wide gap in r²SCAN of an oxide of Bi is typically within about 10% of the measured edge of absorption."]}, "run_times": {"this_property": ["r²SCAN relaxation in a fixed cell for the elastic constants, 8 runs (16 atoms, 100 k-points): from 14 s (5 steps) to 43 s (12 steps) on 16 vCPUs (AMD EPYC), summing to 3.6 min."]}}